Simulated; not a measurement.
{"material": "amorphous SiO₂/largely crystalline HfO₂ with an oxide layer of 75% Mg and 25% Sr", "family": "dipole layers between amorphous silica and largely crystalline hafnia", "design": {"dopant": "Sr", "codopant": "Mg", "share": 75}, "added_cations_1e14_per_cm2": {"Mg": 5.44, "Sr": 1.81}, "method": "Learned potentials made this structure. NEP89 quenched the two films, and PET-MAD relaxed them, and then, with every mass set to 25 u, melted the middle of the stack at 5000 K, held it at 3200 K for 4.5 ps, cooled it to 1400 K in 9 ps and then to 100 K, and relaxed it. r²SCAN at 500 eV (PAW, Γ point, dipole correction) then relaxed it for up to 12 steps, towards 0.12 eV/Å. Atoms tagged 0 stayed where the potentials put them, and those tagged 2 moved as one body. The undoped stacks' and crystalline oxides' values were calculated beforehand in the DFT code, with the same PAW files. A threshold shift is the vacuum step of a blank, which is the same stack with a layer of HfO₂, less this stack's.", "check_against_measurements": "This method missed its check: for six elements, differences between mean shifts were 0.32 V off, where 0.25 was allowed and predicting no change gives 0.44. That supports a large change's direction, and not its size. The other quantities are unchecked. Measured with Sr alone, in other stacks: the most negative of five caps of unknown dose (Kirsch et al., Applied Physics Letters, 2008), whose shifts were 0.25 to 0.6 V in size (Sivasubramani et al., VLSI Symposium 2007).", "limits": "There is no silicon channel, gate metal or fixed charge, and the layer was put at the interface by hand. The potentials have no explicit long-range electrostatics. PET-MAD's energies favour large dipoles more than r²SCAN's do, so it probably exaggerates differences between layers. The slab's free faces can set its gap. The melt's height is fixed by an assumed volume for each oxide, which the added thickness mostly repeats.", "note": "This is one small glass. Its step scatters from glass to glass by 0.6 to 1.2 V, depending on the layer, so only the mean of many is a prediction. A state's shares are as the DFT code divides it among the atoms, and another division would give other shares.", "zero_of_the_shifts": "The blank only adds HfO₂ to HfO₂, which should shift nothing, yet its vacuum step lies 0.26 ± 0.05 V from that of the stack with no layer, for an unknown cause. So the zero of these shifts is unsure by about that much, and those from the blank were mostly more negative than the measured ones.", "threshold_shift_of_all_cells_V": {"mean": -0.595, "standard_error": 0.08, "cells": 128, "mean_from_the_stack_with_no_layer": -0.33}, "r2SCAN": {"vacuum_step_hafnia_less_silica_eV": -0.104, "slab_gap_eV": 3.357, "highest_filled_state_shares": {"Si": 0.0, "O": 0.91, "Hf": 0.01, "Mg": 0.02, "Sr": 0.06}, "lowest_empty_state_shares": {"Si": 0.24, "O": 0.66, "Hf": 0.01, "Mg": 0.06, "Sr": 0.03}, "threshold_shift_V": -2.038, "largest_force_left_eV_per_angstrom": 0.118, "dopants": {"Mg": {"effective_coordination_number": 4.25, "oxygen_bond_angstrom": 1.99, "share_of_its_oxygens_on_Si": 0.6, "share_of_its_oxygens_on_Hf": 0.55}, "Sr": {"effective_coordination_number": 3.9, "oxygen_bond_angstrom": 2.506, "share_of_its_oxygens_on_Si": 0.56, "share_of_its_oxygens_on_Hf": 0.44}}, "Si_O_Si_bridges": 42, "oxygens_on_one_Si": 12, "O_O_bonds": 0}, "structure_from_the_learned_potentials": {"cell_angstrom": [10.5, 10.5, 28.0], "elements": "Si Si O O O Si O Si Si O O Si O O Si O O O O O O Si O O Si Si Si Si O O O Si O O O O Si O Si O O O O O Si O O O Si O O Si O Si O O Si O O O Si O Si O O O O O Si O Si O Hf O Hf O O O O O O O O O Hf Hf Hf Hf O O O O O O O Hf Hf Hf O O O O O Hf Hf O O O O Hf O Hf O O O Hf O Hf Hf O Hf O O Hf O O O O Hf Hf Hf O Hf O O O O O Hf O Hf O O O Mg O Mg O Mg Mg O Mg O O Sr Sr O O O Mg", "tags": "1101001110111000010010110100001001100010000000110111110001011111001110111111111111212121212221121122212222212222121221221212122121211121211112221111111111111111", "positions_angstrom": [[7.347, 7.794, 15.646], [5.723, 7.536, 9.364], [6.332, 1.3, 5.051], [3.152, 4.578, 11.798], [5.314, 8.679, 8.258], [4.929, 1.329, 5.905], [4.181, 2.241, 10.972], [7.529, 3.888, 10.38], [3.001, 0.504, 13.892], [9.841, 3.925, 6.778], [5.921, 4.217, 10.781], [8.834, 2.019, 14.435], [1.035, 3.328, 11.246], [1.359, 10.039, 5.298], [8.41, 9.022, 7.245], [3.289, 8.158, 5.478], [5.456, 6.79, 6.274], [8.481, 4.942, 11.17], [3.045, 9.826, 7.491], [9.927, 9.384, 6.816], [4.461, 6.62, 9.868], [8.284, 3.799, 7.24], [2.033, 1.128, 10.08], [9.585, 0.829, 15.246], [10.483, 0.13, 5.943], [9.369, 6.116, 11.926], [7.74, 1.018, 5.825], [6.879, 6.454, 6.969], [4.402, 2.863, 5.985], [0.426, 1.409, 6.813], [10.019, 1.218, 10.466], [3.821, 6.833, 6.257], [3.861, 0.31, 5.214], [4.793, 3.468, 13.199], [9.121, 3.47, 15.118], [8.003, 7.577, 6.64], [0.567, 2.962, 7.204], [3.082, 6.84, 7.735], [0.789, 2.132, 10.163], [7.867, 2.301, 6.812], [8.279, 9.181, 8.837], [9.19, 0.723, 5.072], [6.716, 6.516, 8.588], [3.444, 5.372, 5.63], [4.472, 10.071, 8.264], [1.948, 3.514, 6.63], [9.233, 1.816, 12.844], [4.272, 10.383, 9.84], [2.856, 9.693, 5.86], [9.145, 6.048, 13.495], [7.658, 2.327, 10.855], [3.418, 5.805, 8.897], [6.539, 8.219, 10.596], [8.728, 1.236, 11.423], [8.104, 3.951, 8.832], [0.556, 2.949, 8.822], [3.469, 4.04, 6.58], [2.275, 9.884, 14.822], [7.447, 10.14, 6.607], [7.296, 1.504, 14.483], [4.624, 3.652, 11.625], [4.528, 0.713, 14.289], [1.654, 4.825, 11.092], [0.546, 5.827, 11.737], [3.98, 4.497, 8.085], [5.157, 0.792, 7.438], [2.053, 5.397, 9.643], [8.191, 10.173, 11.328], [3.414, 0.817, 10.846], [7.414, 4.981, 6.544], [8.105, 8.773, 10.456], [9.031, 7.569, 11.103], [7.734, 6.328, 18.832], [6.719, 6.632, 14.771], [7.723, 1.171, 18.849], [2.448, 5.342, 18.875], [7.733, 10.156, 17.384], [2.629, 4.35, 15.373], [7.87, 5.038, 17.111], [8.837, 8.49, 15.579], [4.157, 7.851, 17.329], [9.541, 2.62, 19.192], [2.438, 9.566, 22.94], [5.884, 7.879, 19.315], [2.435, 2.882, 21.415], [2.503, 3.912, 17.327], [5.935, 8.131, 21.421], [9.6, 9.131, 17.549], [4.186, 6.728, 20.935], [5.922, 2.61, 19.271], [9.437, 9.562, 22.945], [7.685, 9.25, 21.128], [2.435, 1.506, 22.887], [9.538, 0.089, 19.017], [4.225, 2.614, 17.26], [4.188, 0.217, 22.512], [2.51, 9.136, 17.648], [9.474, 3.77, 17.445], [2.436, 6.757, 22.89], [0.686, 9.25, 21.125], [0.689, 6.729, 20.934], [9.405, 7.842, 19.114], [0.686, 4.0, 21.122], [5.936, 2.883, 21.415], [7.687, 0.216, 22.513], [2.434, 4.315, 22.941], [7.684, 6.73, 20.934], [2.427, 7.869, 19.267], [4.185, 1.479, 20.931], [7.686, 5.466, 22.514], [0.688, 1.478, 20.929], [9.436, 2.882, 21.415], [6.018, 5.305, 19.015], [5.937, 4.311, 22.944], [4.318, 5.157, 17.214], [4.186, 5.466, 22.516], [7.687, 1.478, 20.93], [5.808, 9.166, 17.691], [0.687, 5.466, 22.513], [9.436, 6.753, 22.888], [0.761, 1.262, 18.813], [4.186, 4.0, 21.127], [0.776, 10.288, 17.21], [9.436, 8.132, 21.419], [2.442, 0.072, 19.092], [4.189, 9.252, 21.124], [9.436, 1.502, 22.883], [0.804, 7.774, 17.21], [2.437, 8.133, 21.418], [4.188, 1.301, 18.809], [0.687, 0.217, 22.511], [0.611, 5.047, 17.116], [4.229, 6.46, 18.802], [4.164, 10.346, 17.301], [5.935, 9.56, 22.949], [5.932, 0.124, 19.089], [9.437, 4.313, 22.942], [2.435, 2.626, 19.223], [6.006, 3.84, 17.5], [2.03, 1.803, 14.015], [0.706, 6.394, 18.75], [5.937, 1.5, 22.882], [7.687, 4.0, 21.125], [5.933, 6.752, 22.89], [2.826, 3.506, 13.705], [0.834, 2.448, 17.108], [4.511, 5.421, 15.218], [7.695, 2.497, 17.37], [7.823, 10.383, 15.41], [5.581, 2.298, 14.567], [7.262, 7.547, 17.273], [7.789, 4.975, 14.86], [6.016, 4.008, 15.466], [9.476, 5.266, 19.023], [4.688, 8.519, 13.724], [1.186, 6.509, 14.916], [3.145, 0.038, 12.249], [6.306, 9.074, 15.513], [3.454, 6.753, 14.307], [0.973, 0.926, 15.546]]}, "structure_after_r2SCAN": {"cell_angstrom": [10.5, 10.5, 28.0], "elements": "Si Si O O O Si O Si Si O O Si O O Si O O O O O O Si O O Si Si Si Si O O O Si O O O O Si O Si O O O O O Si O O O Si O O Si O Si O O Si O O O Si O Si O O O O O Si O Si O Hf O Hf O O O O O O O O O Hf Hf Hf Hf O O O O O O O Hf Hf Hf O O O O O Hf Hf O O O O Hf O Hf O O O Hf O Hf Hf O Hf O O Hf O O O O Hf Hf Hf O Hf O O O O O Hf O Hf O O O Mg O Mg O Mg Mg O Mg O O Sr Sr O O O Mg", "tags": "1101001110111000010010110100001001100010000000110111110001011111001110111111111111212121212221121122212222212222121221221212122121211121211112221111111111111111", "positions_angstrom": [[7.637, 7.997, 15.286], [5.72, 7.535, 9.363], [6.332, 1.3, 5.051], [3.166, 4.541, 11.629], [5.314, 8.679, 8.258], [4.929, 1.329, 5.905], [4.219, 2.195, 10.983], [7.536, 3.898, 10.367], [3.273, 0.499, 13.843], [9.841, 3.925, 6.778], [5.921, 4.218, 10.66], [9.044, 2.217, 14.213], [1.025, 3.294, 11.218], [1.359, 10.039, 5.298], [8.41, 9.022, 7.245], [3.289, 8.158, 5.478], [5.456, 6.79, 6.274], [8.46, 4.969, 11.176], [3.045, 9.826, 7.491], [9.927, 9.384, 6.816], [4.453, 6.624, 9.864], [8.284, 3.799, 7.24], [2.039, 1.097, 10.12], [9.795, 1.025, 15.008], [10.483, 0.13, 5.943], [9.427, 6.151, 11.838], [7.74, 1.018, 5.825], [6.879, 6.454, 6.969], [4.402, 2.863, 5.985], [0.426, 1.409, 6.813], [9.984, 1.162, 10.287], [3.821, 6.833, 6.257], [3.861, 0.31, 5.214], [4.849, 3.589, 13.108], [9.4, 3.664, 14.834], [8.003, 7.577, 6.64], [0.567, 2.962, 7.204], [3.082, 6.84, 7.735], [0.78, 2.086, 10.143], [7.867, 2.301, 6.812], [8.279, 9.181, 8.837], [9.19, 0.723, 5.072], [6.716, 6.516, 8.588], [3.444, 5.372, 5.63], [4.472, 10.071, 8.264], [1.948, 3.514, 6.63], [9.44, 1.911, 12.63], [4.288, 10.374, 9.829], [2.856, 9.693, 5.86], [9.341, 6.158, 13.407], [7.652, 2.336, 10.829], [3.417, 5.805, 8.889], [6.534, 8.227, 10.598], [8.759, 1.251, 11.332], [8.104, 3.951, 8.832], [0.556, 2.949, 8.822], [3.469, 4.04, 6.58], [2.639, 9.954, 14.922], [7.447, 10.14, 6.607], [7.5, 1.727, 14.235], [4.653, 3.654, 11.536], [4.814, 0.795, 14.027], [1.645, 4.778, 10.981], [0.563, 5.823, 11.568], [3.98, 4.497, 8.085], [5.157, 0.792, 7.438], [2.019, 5.364, 9.534], [8.182, 10.191, 11.321], [3.437, 0.782, 10.86], [7.414, 4.981, 6.544], [8.105, 8.794, 10.444], [9.052, 7.591, 11.027], [8.025, 6.549, 18.496], [6.959, 6.851, 14.425], [8.007, 1.38, 18.512], [2.731, 5.56, 18.588], [8.005, 10.379, 17.04], [2.824, 4.506, 15.107], [8.158, 5.261, 16.783], [9.11, 8.718, 15.173], [4.465, 8.06, 16.947], [9.833, 2.822, 18.867], [2.743, 9.782, 22.587], [6.192, 8.089, 18.954], [2.741, 3.097, 21.062], [2.781, 4.119, 17.087], [6.24, 8.346, 21.067], [9.847, 9.326, 17.215], [4.491, 6.943, 20.581], [6.205, 2.827, 18.922], [9.742, 9.778, 22.592], [7.991, 9.465, 20.775], [2.74, 1.721, 22.534], [9.793, 0.279, 18.703], [4.529, 2.798, 16.878], [4.493, 0.432, 22.159], [2.814, 9.38, 17.161], [9.764, 3.991, 17.158], [2.742, 6.972, 22.537], [0.991, 9.465, 20.772], [0.994, 6.944, 20.58], [9.701, 8.051, 18.784], [0.991, 4.215, 20.769], [6.241, 3.098, 21.062], [7.992, 0.431, 22.16], [2.739, 4.53, 22.588], [7.99, 6.945, 20.581], [2.723, 8.094, 18.868], [4.49, 1.694, 20.578], [7.992, 5.681, 22.16], [0.994, 1.693, 20.576], [9.742, 3.097, 21.061], [6.303, 5.537, 18.673], [6.243, 4.526, 22.591], [4.561, 5.349, 16.903], [4.491, 5.681, 22.163], [7.993, 1.693, 20.577], [6.11, 9.376, 17.349], [0.992, 5.681, 22.16], [9.742, 6.968, 22.535], [1.032, 1.435, 18.498], [4.492, 4.216, 20.774], [0.992, 10.488, 16.927], [9.742, 8.347, 21.066], [2.746, 0.289, 18.664], [4.495, 9.468, 20.77], [9.742, 1.717, 22.53], [1.054, 7.974, 16.838], [2.743, 8.348, 21.065], [4.49, 1.494, 18.454], [0.992, 0.432, 22.158], [0.909, 5.251, 16.827], [4.495, 6.705, 18.451], [4.507, 10.567, 16.947], [6.241, 9.775, 22.596], [6.229, 0.33, 18.762], [9.742, 4.528, 22.589], [2.739, 2.836, 18.872], [6.286, 4.072, 17.202], [2.261, 1.774, 13.864], [1.002, 6.637, 18.416], [6.243, 1.716, 22.529], [7.992, 4.216, 20.772], [6.239, 6.967, 22.537], [2.884, 3.526, 13.544], [1.09, 2.646, 16.806], [4.678, 5.5, 14.866], [7.986, 2.728, 17.053], [8.064, 10.562, 15.072], [5.742, 2.443, 14.458], [7.616, 7.776, 16.919], [8.009, 5.159, 14.66], [6.277, 4.216, 15.171], [9.76, 5.479, 18.706], [5.064, 8.529, 13.366], [1.418, 6.648, 14.643], [3.23, -0.068, 12.226], [6.576, 9.264, 15.173], [3.68, 6.881, 13.951], [1.15, 1.166, 15.368]]}, "run_times": ["melt and quench of 2 cells with the learned potential PET-MAD, 64 runs (160 atoms): 2,382 to 5,599 s each on 4 vCPUs (AMD EPYC, Intel Xeon).", "r²SCAN relaxation, 128 runs (160 atoms): 110 to 929 s each on 16 vCPUs (AMD EPYC, Intel Xeon).", "HSE06 single point, 4 runs (160 atoms): 426 to 671 s each on 16 vCPUs (AMD EPYC)."]}